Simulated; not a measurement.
{"formula": "Th4P3N2", "space_group": "C2/m", "property": "Bader charges", "method": {"name": "r²SCAN, with Bader's analysis of the density", "program": "our DFT code", "known_error": "In our tests on over 100 crystals, our DFT code's and VASP's mean charges of an element differed by 0.01 e in the median, and by about 0.3 e at most, in perchlorates, where our DFT code's match a calculation with all the electrons."}, "notes": ["Sites are numbered by element in the order of the structure's list, and are given only where an element's atoms differ by 0.05 e or more.", "A Bader charge is not an oxidation state: in a salt it's usually smaller, and in an alloy it also counts how the atoms share the space.", "Our own script averages the atoms' charges, and gives any maximum of the density on a bond between two like atoms of a non-metal or metalloid to those atoms.", "Electrons between the atoms, as in an electride, count as an atom's unless the density has a maximum there.", "The values leave out spin–orbit coupling."], "values": {"mean_charges_e": {"Th": 2.16, "P": -1.73, "N": -1.73}, "charges_of_unlike_sites_e": {"Th1": 2.3, "Th2": 2.02}, "mean_basin_volumes_Å3": {"Th": 21.4, "P": 29.0, "N": 14.1}}, "structure": {"cell": {"a": 13.144, "b": 4.027, "c": 9.195, "beta": 124.43}, "sites": [["Th", "4i", 0.1021, 0, 0.3928], ["Th", "4i", 0.3146, 0, 0.8856], ["P", "2a", 0, 0, 0], ["P", "4i", 0.3825, 0, 0.2744], ["N", "4i", 0.3124, 0, 0.6368]], "relaxed_in": "r²SCAN", "starting_structure": "a calculated one from the Alexandria database"}, "ground_state": {"method": "r²SCAN", "program": "our DFT code", "energy_above_hull_meV_per_atom": 56, "magnetic_order": "none"}, "run_times": {"this_property": ["Our DFT code, r²SCAN single point with Bader charges (9 atoms, 450 k-points): 18 s on 16 vCPUs (Intel Xeon)."]}}